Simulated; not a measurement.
{"formula": "MnPt6Cu", "space_group": "P4/mmm", "property": "altermagnetism and spin splitting", "method": {"name": "r²SCAN", "program": "dft", "known_error": "Its classing of a given order agreed with a second analysis for all 137 antiferromagnets in our tests, so it is as sure as the calculated order and structure."}, "notes": ["The values leave out spin–orbit coupling.", "The remaining notes are on the crystal's structure and ground state.", "r²SCAN can give a metal moments that are too large, or that the real one lacks, and can choose the wrong order."], "caution": "The crystal's structure or ground state is in some doubt; see the notes after the results.", "values": {"is_altermagnet": false, "largest_spin_moment_within_a_sphere_μB": 4.05}, "structure": {"cell": {"a": 3.89, "c": 7.764}, "sites": [["Mn", "1a", 0, 0, 0], ["Pt", "1c", 0.5, 0.5, 0], ["Pt", "1d", 0.5, 0.5, 0.5], ["Pt", "4i", 0, 0.5, 0.2524], ["Cu", "1b", 0, 0, 0.5]], "relaxed_in": "r²SCAN", "starting_structure": "a calculated one from the Alexandria database"}, "ground_state": {"method": "r²SCAN", "program": "dft", "energy_above_hull_meV_per_atom": 1, "magnetic_order": "antiferromagnetic"}, "notes_on_the_results": {"notes": ["In the calculated order, spins are parallel out to 5.50 Å, and opposed in all of the Mn–Mn pairs at 7.76 Å and in none at 7.78 Å. The real crystal's pattern can be another.", "It isn't an altermagnet, since a translation takes one spin's atoms to the other's, which makes the two spins' bands the same at every k-point. None of the orders that were searched is one.", "The remaining notes are on the crystal's structure and ground state.", "Learned potentials relaxed some other structures of this formula and put them higher, and DFT didn't calculate them, so one may still be lower."]}}